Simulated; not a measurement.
{"formula": "C15H16N4O", "space_group": "P-1", "property": "effective masses", "method": {"name": "r²SCAN+rVV10 without spin–orbit coupling or phonons, as the bare bands' conductivity masses, averaged over each edge's carriers at 300 K", "program": "The DFT code and BoltzTraP2 26.3.1"}, "notes": ["A carrier's mass is the harmonic mean over directions.", "The distance to the next band is the least at one k-point, among the states within 0.1 eV of the edge.", "A density-of-states mass gives the effective density of states at 300 K, and can lie under the conductivity mass where a band isn't parabolic.", "Values are capped at 50 mₑ. A heavier mass is only rough, and the interpolation's noise can make it far too light.", "Coordinates of k are in the reciprocal axes of the conventional cell.", "The remaining notes are on the crystal's structure and ground state.", "In a crystal of molecules, the gap in r²SCAN+rVV10 was typically 35 to 45% narrower than by G₀W₀ in our tests."], "values": {"electron_mass_mₑ": 9.6, "electron_masses_by_direction_mₑ": {"at 9° from b": 4.2, "at 13° from the normal to the bc plane": 16, "normal to the ab plane": "over 50"}, "electron_density_of_states_mass_mₑ": 6.9, "effective_density_of_conduction_states_at_300_K_per_cm3": 4.6e+20, "conduction_bottom_at": "zone-boundary point k = (0, 0.5, −0.5)", "distance_to_the_next_conduction_band_eV": 0.09, "hole_mass_mₑ": 7.3, "hole_masses_by_direction_mₑ": {"at 15° from b": 3.2, "at 17° from the normal to the bc plane": 11, "normal to the ab plane": "over 50"}, "hole_density_of_states_mass_mₑ": 7.9, "effective_density_of_valence_states_at_300_K_per_cm3": 5.6e+20, "valence_top_at": "zone-boundary point k = (0, 0.5, −0.5)", "distance_to_the_next_valence_band_eV": 0.02}, "structure": {"cell": {"a": 6.221, "b": 8.366, "c": 13.401, "alpha": 102.95, "beta": 94.24, "gamma": 107.06}, "sites": [["C", "2i", 0.0517, 0.1567, 0.4121], ["C", "2i", 0.0801, 0.875, 0.3353], ["C", "2i", 0.1231, 0.1642, 0.7309], ["C", "2i", 0.1509, 0.8825, 0.6538], ["C", "2i", 0.1584, 0.6059, 0.1355], ["C", "2i", 0.1664, 0.0367, 0.407], ["C", "2i", 0.198, 0.746, 0.3343], ["C", "2i", 0.2189, 0.6303, 0.2424], ["C", "2i", 0.238, 0.0434, 0.7249], ["C", "2i", 0.2873, 0.1216, 0.1633], ["C", "2i", 0.3263, 0.506, 0.2488], ["C", "2i", 0.3254, 0.1978, 0.9946], ["C", "2i", 0.3424, 0.6767, 0.8643], ["C", "2i", 0.3986, 0.2632, 0.1113], ["C", "2i", 0.4262, 0.5006, 0.3479], ["H", "2i", 0.0709, 0.6719, 0.0949], ["H", "2i", 0.1173, 0.2807, 0.4691], ["H", "2i", 0.1027, 0.091, 0.1517], ["H", "2i", 0.1409, 0.1547, 0.9741], ["H", "2i", 0.1943, 0.2908, 0.785], ["H", "2i", 0.2423, 0.7896, 0.6485], ["H", "2i", 0.2699, 0.5817, 0.9067], ["H", "2i", 0.2807, 0.7868, 0.8891], ["H", "2i", 0.3231, 0.065, 0.4586], ["H", "2i", 0.2845, 0.6218, 0.7815], ["H", "2i", 0.3483, 0.1596, 0.246], ["H", "2i", 0.3275, 0.0047, 0.1284], ["H", "2i", 0.3977, 0.076, 0.7751], ["H", "2i", 0.3848, 0.0873, 0.9677], ["H", "2i", 0.3999, 0.2961, 0.9548], ["H", "2i", 0.4401, 0.6178, 0.5018], ["O", "2i", 0.4654, 0.5948, 0.6323], ["N", "2i", 0.2179, 0.4763, 0.0817], ["N", "2i", 0.2843, 0.739, 0.4246], ["N", "2i", 0.3195, 0.415, 0.1499], ["N", "2i", 0.3912, 0.6218, 0.4273]], "relaxed_in": "r²SCAN+rVV10", "starting_structure": "a measured one from the Crystallography Open Database"}, "ground_state": {"method": "r²SCAN+rVV10", "program": "dft", "energy_above_hull_meV_per_atom": 197, "magnetic_order": "none"}, "notes_on_the_results": {"notes": ["Electrons, whose edge lies at the zone-boundary point k = (0, 0.5, −0.5): 4.25 mₑ at 9° from b, 16.2 at 13° from the normal to the bc plane and 71 normal to the ab plane, with a harmonic mean of 9.64. Their density-of-states mass, with all bands and valleys, is 6.94 mₑ. At the edge's own wavevector, the next band lies 0.11 eV higher. Among the states within 0.1 eV of the edge, that vertical distance falls to about 0.09 eV.", "Holes, whose edge lies at the zone-boundary point k = (0, 0.5, −0.5): 3.17 mₑ at 15° from b, 10.6 at 17° from the normal to the bc plane and 2800 normal to the ab plane, with a harmonic mean of 7.31. Their density-of-states mass, with all bands and valleys, is 7.92 mₑ. At the edge's own wavevector, the next band lies 0.02 eV lower. Among the states within 0.1 eV of the edge, that vertical distance is no smaller.", "The remaining notes are on the crystal's structure and ground state.", "Its volume ends 6% smaller than in the measured structure from which it began. The calculation leaves out thermal and zero-point expansion."], "on_the_method": {"known_error": "We have no test on crystals of molecules or on bands as narrow as its electrons' and holes', whose masses depend strongly on the functional, and whose real carriers often hop as small polarons."}}, "run_times": {"this_property": ["r²SCAN+rVV10 single point with band energies, 5 runs (72 atoms, 18 k-points): from 24 s (bands at 95 k-points) to 95 s (bands at 320 k-points) on 16 vCPUs (Intel Xeon), summing to 3.9 min.", "BoltzTraP2, band interpolation and Boltzmann transport (72 atoms, 6 bands, 365 irreducible k-points): 4 s on 4 vCPUs (Intel Xeon).", "Together these used 62 vCPU-minutes."]}}